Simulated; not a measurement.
{"series": "Ti in place of Al at the grain boundaries of IrAl (CsCl type)", "what_changes": "the boundary", "about": "These values are gathered from the members' own records, and the series may have further members that aren't given here. A pair of members is compared in the methods that have both. The methods disagree on it if two put it in opposite orders, each by more than any stated margin, and it's otherwise too close to tell if one is within that margin. Signs are counted likewise. A percentage is null where the mean size is within the margin. Agreement between methods doesn't show that they're right.", "quantities": [{"quantity": "segregation energy, in eV: the guest's lowest form at the boundary less its lowest in the bulk, so negative where it's bound", "methods_and_checks": ["r²SCAN relaxations, from a learned potential's search, with the other methods as single points on those structures, scaled to their own lattices. They're at 0 K, with one guest in a small periodic cell. A guest is kept to its named sort of site, in the bulk too, though it may prefer another. In our tests on 6 cases in conducting compounds, twice the area moved the lowest segregation energy by 0.03 eV on average (3% of the mean size, and at most 0.05 eV), and the change in the work of separation by 0.02 eV on average (2% of the mean size, and at most 0.03 eV). Harder searches on other potentials found a form over 0.05 eV lower, in the bulk or at the boundary, in 1 of 20 random cases, and on the faces in 1 of 20. The wider cells were of NiAl, RuAl and TiN, the searches were in those, ZrN and TaN, and neither had a silicide or an antisite. Too few measurements could be compared to pass or fail our segregation energies in conducting compounds. Against the only one, a loosely measured free energy in NiAl, r²SCAN bound the guest too strongly, by 438% of the measured size."], "members": [{"member": "Σ3 (112)[1-10] symmetric tilt boundary", "r²SCAN": -0.29, "PBEsol": -0.3, "RPBE": -0.29}, {"member": "Σ5 (310)[001] symmetric tilt boundary", "r²SCAN": -0.6, "PBEsol": -0.52, "RPBE": -0.52}, {"member": "Σ3 (111)[1-10] symmetric tilt boundary", "r²SCAN": -0.95, "PBEsol": -0.85, "RPBE": -0.84}], "agreement": {"margin": 0.05, "all methods": {"on_each_member's_sign": {"agree": 3, "disagree": 0}, "on_each_pair's_order": {"agree": 3, "disagree": 0}}, "PBEsol against r²SCAN": {"on_each_member's_sign": {"agree": 3, "disagree": 0}, "on_each_pair's_order": {"agree": 3, "disagree": 0}, "mean_difference": 0.0567, "mean_absolute_difference_as_percent_of_the_mean_size": 10.3, "mean_absolute_difference_in_changes_between_members_as_percent_of_their_mean_size": 16.7}, "RPBE against r²SCAN": {"on_each_member's_sign": {"agree": 3, "disagree": 0}, "on_each_pair's_order": {"agree": 3, "disagree": 0}, "mean_difference": 0.0633, "mean_absolute_difference_as_percent_of_the_mean_size": 10.3, "mean_absolute_difference_in_changes_between_members_as_percent_of_their_mean_size": 16.7}}}, {"quantity": "change in the ideal work of separation, in eV for each guest, when the boundary is parted into two free faces, with the guest in its lowest form on or just under either face", "methods_and_checks": ["r²SCAN relaxations, from a learned potential's search, with the other methods as single points on those structures, scaled to their own lattices. They're at 0 K, with one guest in a small periodic cell. A guest is kept to its named sort of site, in the bulk too, though it may prefer another. In our tests on 6 cases in conducting compounds, twice the area moved the lowest segregation energy by 0.03 eV on average (3% of the mean size, and at most 0.05 eV), and the change in the work of separation by 0.02 eV on average (2% of the mean size, and at most 0.03 eV). Harder searches on other potentials found a form over 0.05 eV lower, in the bulk or at the boundary, in 1 of 20 random cases, and on the faces in 1 of 20. The wider cells were of NiAl, RuAl and TiN, the searches were in those, ZrN and TaN, and neither had a silicide or an antisite. Too few measurements could be compared to pass or fail our changes to cohesion in conducting compounds. r²SCAN had the right sign for 0 of 2 guests that mechanical tests find to strengthen NiAl's boundaries, or for 2 of 2 with the guest left where the cut finds it. No other compound was checked."], "members": [{"member": "Σ3 (112)[1-10] symmetric tilt boundary", "r²SCAN": -0.27, "PBEsol": -0.19, "RPBE": -0.19}, {"member": "Σ5 (310)[001] symmetric tilt boundary", "r²SCAN": -0.08, "PBEsol": -0.12, "RPBE": -0.08}, {"member": "Σ3 (111)[1-10] symmetric tilt boundary", "note": "So its faces are metastable, and the value of a guest that disturbs them is unsure by up to about 0.3 eV.", "r²SCAN": 0.16, "PBEsol": 0.15, "RPBE": 0.16}], "agreement": {"margin": 0.05, "all methods": {"on_each_member's_sign": {"agree": 3, "disagree": 0}, "on_each_pair's_order": {"agree": 3, "disagree": 0}}, "PBEsol against r²SCAN": {"on_each_member's_sign": {"agree": 3, "disagree": 0}, "on_each_pair's_order": {"agree": 3, "disagree": 0}, "mean_difference": 0.01, "mean_absolute_difference_as_percent_of_the_mean_size": 25.5, "mean_absolute_difference_in_changes_between_members_as_percent_of_their_mean_size": 27.9}, "RPBE against r²SCAN": {"on_each_member's_sign": {"agree": 3, "disagree": 0}, "on_each_pair's_order": {"agree": 3, "disagree": 0}, "mean_difference": 0.0267, "mean_absolute_difference_as_percent_of_the_mean_size": 15.7, "mean_absolute_difference_in_changes_between_members_as_percent_of_their_mean_size": 18.6}}}]}